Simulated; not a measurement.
{"formula": "Bi2Cu(SeO3)4", "space_group": "P2_1/c", "property": "magnetic ground state among collinear orders", "method": {"name": "r²SCAN+U (U = 3 eV on Cu)", "program": "dft", "known_error": "It can choose the wrong order, or give one to a crystal that really has none, and on three antiferromagnets of divalent Cu in our tests, r²SCAN with a U made the strongest coupling 1.3 to 1.9 times the measured one. Its competing phases and elements may have used one too. Put on one zero, their energies agreed within 0.13 meV per atom in nine of ten, but about one magnetic run in fifty ended in another state."}, "notes": ["The moments are spins alone, and a site's is that within a sphere whose radius is about 0.4 of its atom's shortest bond.", "A label such as O3 counts that element's sites, in the structure's order.", "The values with spin–orbit coupling rest on a further run, with no atom moved and the spins started along c. All the others leave it out.", "In our tests on ten oxides and oxychlorides of divalent Cu, the gap in r²SCAN with a U missed measured ones by 0.4 eV on average, and was from 1.0 too narrow to 0.4 too wide.", "Where Cu is beyond divalent, the gap and the moments can be false: r²SCAN with a U gave both to LaCuO₃, whose films are paramagnetic metals (Wang et al., arXiv:2504.07369, 2025)."], "caution": "Some of these results are doubtful; see the notes after them.", "values": {"magnetic_order": "ferromagnetic", "kind_of_order_is_decided_in_this_method": false, "net_moment_μB_per_formula_unit": 1.0, "magnetisation_T": 0.04, "site_moments_μB": {"Cu": 0.71, "O3": 0.05, "O4": 0.06}, "with_spin_orbit": {"sizes_of_spin_moments_μB": {"Cu": 0.71}, "net_spin_moment_μB_per_formula_unit": 1.0}, "without_it_on_the_same_k_points": {"sizes_of_spin_moments_μB": {"Cu": 0.71}, "net_spin_moment_μB_per_formula_unit": 1.0}, "list_of_orders": [{"order": "spins opposed in none of the Cu–Cu pairs at 4.45 Å, none at 8.17 Å and all at 8.98 Å", "energy_meV_per_magnetic_atom": -0.1}, {"order": "spins opposed in none of the Cu–Cu pairs at 4.45 Å, none at 8.17 Å and half at 8.98 Å", "energy_meV_per_magnetic_atom": 0.0}, {"order": "spins opposed in none of the Cu–Cu pairs at 4.45 Å, all at 8.17 Å and half at 8.98 Å", "energy_meV_per_magnetic_atom": 0.0}, {"order": "parallel spins", "energy_meV_per_magnetic_atom": 0}, {"order": "spins opposed in all of the Cu–Cu pairs at 4.45 Å, none at 8.17 Å and all at 8.98 Å", "energy_meV_per_magnetic_atom": 1.9}]}, "structure": {"cell": {"a": 4.453, "b": 15.989, "c": 8.169, "beta": 95.11}, "sites": [["Bi", "4e", 0.495, 0.2272, 0.9615], ["Cu", "2a", 0, 0, 0], ["Se", "4e", 0.0237, 0.6284, 0.8692], ["Se", "4e", 0.4506, 0.5699, 0.2542], ["O", "4e", 0.0547, 0.2207, 0.5292], ["O", "4e", 0.0785, 0.1472, 0.8308], ["O", "4e", 0.2071, 0.0248, 0.2168], ["O", "4e", 0.3311, 0.571, 0.4461], ["O", "4e", 0.4018, 0.6509, 0.8802], ["O", "4e", 0.4604, 0.1758, 0.2425]], "relaxed_in": "r²SCAN+U (U = 3 eV on Cu)", "starting_structure": "a calculated one from the Materials Project"}, "ground_state": {"method": "r²SCAN+U", "program": "dft", "energy_above_hull_meV_per_atom": 0}, "notes_on_the_results": {"notes": ["By their coarse meshes of k-points, the list's energies can be several meV off.", "The magnetic order is undecided, since the lowest states are too close to rank with confidence. One of them has opposed spins and no net moment, and the values are for another.", "No state is clearly lower than this one, of those found from ten collinear starts. The list's distances and energies, per Cu, are from rougher runs with fewer k-points, on the structure relaxed from parallel spins. With the full k-points, and relaxed only where that promised a gain, the best other state lies 0.1 meV per Cu lower. That is so slight that parallel spins are shown by convention. The gap depends on the order: in r²SCAN+U and on the same k-points, another state, with opposed spins and no net moment, has a gap that is 0.11 eV wider. The list leaves out further states, from +1.0 up.", "The electrons with a U may settle in several states, and this is the lowest that a search found in this cell."]}}